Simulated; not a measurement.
{"formula": "V6AuAl5", "space_group": "Immm", "property": "magnetic ordering temperature, exchange couplings and magnons", "method": {"name": "r²SCAN linear response, with a classical Monte Carlo", "program": "The DFT code and UppASD 6.0.2"}, "notes": ["The spins are turned slightly, with all the electrons free to relax, and the energy is mapped on E = −Σ J e·e over pairs of unit vectors, so a positive J favours parallel spins.", "The Curie–Weiss temperature is much rougher than an ordering temperature, and can have the wrong sign where couplings compete.", "A coupling's neighbours are the number of such pairs that an atom of its first site has, on average.", "An element's sites are numbered as they come in the structure.", "The values leave out spin–orbit coupling.", "The remaining notes are on the crystal's structure and ground state.", "A non-collinear magnetic order, of which none was calculated, may be lower.", "r²SCAN can give a metal moments that are too large, or that the real one lacks, and can choose the wrong order.", "r²SCAN's large moments on V made several metals' volumes over 5% too large in our tests."], "caution": "Some of these results are doubtful; see the notes after them.", "values": {"neel_temperature_K": 1820, "mean_field_temperature_K": 2400, "curie_weiss_temperature_K": -1840, "model_keeps_the_order": true, "magnon_bandwidth_meV": 763, "fastest_magnon_speed_km_per_s": 200, "mean_spins_with_what_they_induce_μB": {"V1": 1.94, "V2": 1.82}, "chief_couplings": [{"pair": "V2–V2", "distance_Å": 2.65, "neighbours": 2, "spins": "opposed", "J_meV": -130.3}, {"pair": "V2–V2", "distance_Å": 3.65, "neighbours": 1, "spins": "parallel", "J_meV": -9.1}, {"pair": "V2–V2", "distance_Å": 3.89, "neighbours": 1, "spins": "opposed", "J_meV": -38.4}, {"pair": "V2–V2", "distance_Å": 4.86, "neighbours": 4, "spins": "parallel", "J_meV": 13.1}, {"pair": "V1–V2", "distance_Å": 2.73, "neighbours": 4, "spins": "opposed", "J_meV": -101.8}, {"pair": "V1–V2", "distance_Å": 3.53, "neighbours": 2, "spins": "parallel", "J_meV": -12.9}, {"pair": "V1–V2", "distance_Å": 4.71, "neighbours": 4, "spins": "parallel", "J_meV": 15.4}, {"pair": "V1–V2", "distance_Å": 5.38, "neighbours": 4, "spins": "parallel", "J_meV": 14.7}, {"pair": "V1–V1", "distance_Å": 3.77, "neighbours": 1, "spins": "opposed", "J_meV": -50.9}, {"pair": "V1–V1", "distance_Å": 4.37, "neighbours": 1, "spins": "opposed", "J_meV": 20.4}]}, "structure": {"cell": {"a": 4.067, "b": 8.146, "c": 10.688}, "sites": [["V", "4g", 0, 0.2685, 0], ["V", "8l", 0, 0.2391, 0.3291], ["Au", "2b", 0, 0.5, 0.5], ["Al", "2c", 0.5, 0.5, 0], ["Al", "4i", 0, 0, 0.1524], ["Al", "4j", 0.5, 0, 0.3252]], "relaxed_in": "r²SCAN", "starting_structure": "a calculated one from the Alexandria database"}, "ground_state": {"method": "r²SCAN", "program": "dft", "energy_above_hull_meV_per_atom": 0, "magnetic_order": "antiferromagnetic"}, "notes_on_the_results": {"notes": ["The state that began with all its spins parallel has lost its moments, and lies 150 meV per spin above this order in r²SCAN, which is far less than parallel spins do in the model. So its spins don't follow the model, and none of these values can be relied on.", "In this calculation it is a metal.", "All of one atom's couplings add up to: V1 +593, V2 +634 meV. In such a sum each counts as positive where it favours this order. The model fades them out between 12 and 24 Å, and each sum is of the faded ones, though the chief couplings are given whole. In the model, parallel spins lie 549 meV per spin above this order, with the structure held.", "In the model this order is stable against every small turn, so no spiral, canting or other order lies lower.", "The magnons are from linear spin-wave theory without anisotropy. The higher magnons would be broadened by the electrons' spin flips.", "The response is on a k-mesh of 648 points, with a smearing of 0.1 eV.", "A metal's distant couplings converge slowly. In our test on 142 metals of up to 16 atoms, by the force theorem, a k-mesh 1.5 times as fine, with the couplings faded out by 36 Å, changed the mean-field temperature by a median 1%. It changed those stiffnesses and magnon speeds that we would give as values by a median 3%, and one in ten by over 14%, and it reversed the order's stability against small turns in 9 of the metals."]}, "run_times": {"this_property": ["r²SCAN single point (12 atoms, 80 k-points, spin-polarised, light settings): 13 s on 4 vCPUs (AMD EPYC).", "r²SCAN single point with exchange couplings (12 atoms, 648 k-points, spin-polarised): 7.4 min on 16 vCPUs (Intel Xeon).", "UppASD, classical Heisenberg Monte Carlo temperature scan with the model's ground state and spin waves (6 spins and 5,844 couplings per cell, supercells of some thousands of spins): 6.2 min on 4 vCPUs (AMD EPYC).", "Together these used 2.4 vCPU-hours."]}}